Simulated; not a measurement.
{"formula": "Sc2P3N7", "space_group": "P-42_1m", "property": "Pockels effect", "method": {"name": "r²SCAN perturbation theory for χ⁽²⁾, the Raman tensors, the Born charges and the vibrations at Γ, in a clamped cell at 0 K and at low optical frequency", "program": "The DFT code, with our own scripts for combining those by Veithen, Gonze and Ghosez's formula", "known_error": "In our tests on ten bulk crystals with gaps over 1.5 eV in r²SCAN, a main entry was typically 16% from the measured one and 0.6 to 1.3 times it, but three or four times off against films of AlN and GaN, and other entries were rougher."}, "notes": ["r is in Voigt's notation, with x, y and z along a, b and c. Symmetry gives the entries that aren't listed, and all change sign in the inverted crystal.", "Each largest value is over all polarisations of the light and directions of the field. The field's sense, which isn't given, is the one that makes r positive, and its parts' signs follow that.", "A field E changes the refractive index n by −n³rE/2.", "A direction in square brackets is a lattice vector's.", "The remaining notes are on the crystal's structure and ground state.", "The gap in r²SCAN is typically 20 to 30% too narrow, by our tests."], "values": {"largest_r_pm_per_V": 0.26, "largest_n3r_pm_per_V": 3.27, "largest_n3r_over_the_permittivity_along_the_field_pm_per_V": 0.25, "of_the_largest_r": {"light_polarised": "along [110]", "field": "along c", "electrons_part_pm_per_V": 0.12, "ions_part_pm_per_V": 0.14, "clamped_permittivity_along_the_field": 13.0, "vibrations_that_give_most": [{"frequency_cm-1": 297, "part_pm_per_V": 0.19, "kinetic_energy": "61% on Sc, 25% on N and 13% on P"}, {"frequency_cm-1": 1052, "part_pm_per_V": -0.12, "kinetic_energy": "63% on N and 37% on P"}, {"frequency_cm-1": 396, "part_pm_per_V": 0.07, "kinetic_energy": "47% on N, 38% on P and 15% on Sc"}]}, "r_pm_per_V": {"r63": 0.26, "r41": -0.08}, "electrons_parts_pm_per_V": {"r63": 0.12, "r41": 0.12}, "ions_parts_pm_per_V": {"r63": 0.14, "r41": -0.2}, "refractive_indices_for_light_polarised": {"across c": 2.315, "along c": 2.391}}, "structure": {"cell": {"a": 7.218, "c": 4.793}, "sites": [["Sc", "4e", 0.1567, 0.6567, 0.4794], ["P", "2a", 0, 0, 0], ["P", "4e", 0.3562, 0.8562, 0.0384], ["N", "2c", 0, 0.5, 0.8105], ["N", "4e", 0.359, 0.859, 0.7095], ["N", "8f", 0.0901, 0.1597, 0.801]], "relaxed_in": "r²SCAN", "starting_structure": "a guess, made by putting other elements into another crystal's structure, and relaxing or resizing it with learned potentials"}, "ground_state": {"method": "r²SCAN", "program": "dft", "energy_above_hull_meV_per_atom": 0, "magnetic_order": "none"}, "notes_on_the_results": {"notes": ["The electrons' response keeps r²SCAN's own gap, which is about 3.2 eV on its k-mesh, though a mesh can miss the band edges. The cell is clamped, as above its acoustic resonances, so the part that a piezoelectric strain adds is left out.", "The product n³r is largest for about the same light and field as r.", "The ratio of n³r to the clamped permittivity along the field is largest for about the same light and field as r."]}, "run_times": {"this_property": ["r²SCAN DFPT Raman tensors and χ⁽²⁾ with their ground state (24 atoms, 36 k-points, further k-points of its own for the field's response): 75 s on 16 vCPUs (AMD EPYC).", "r²SCAN DFPT Γ-point phonons, permittivity and Born charges with their ground state (24 atoms, 48 k-points, further k-points of its own for the field's response): 64 s on 16 vCPUs (AMD EPYC).", "Together these used 37 vCPU-minutes."]}}